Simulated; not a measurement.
{"formula": "Co2(PO4)Cl", "space_group": "C2/c", "property": "effective masses", "method": {"name": "r²SCAN+U without spin–orbit coupling or phonons, as the bare bands' conductivity masses, averaged over each edge's carriers at 300 K", "program": "The DFT code and BoltzTraP2 26.3.1"}, "notes": ["A carrier's mass is the harmonic mean over directions.", "The distance to the next band is the least at one k-point, among the states within 0.1 eV of the edge.", "The masses are averaged over magnetic domains.", "A density-of-states mass is that of one band with both spins which would hold as many carriers.", "The moments are held in their order, which a real crystal may have lost at 300 K. Another order, even of nearly the same energy, can halve or double a heavy mass.", "Values are capped at 50 mₑ. A heavier mass is only rough, and the interpolation's noise can make it far too light.", "These masses can depend strongly on the U, and with the same U two codes differed by a quarter in one of our tests. Real carriers in such a crystal may hop as small polarons, which are left out.", "Coordinates of k are in the reciprocal axes of the conventional cell.", "The remaining notes are on the crystal's structure and ground state.", "In our tests on oxides, the gap in r²SCAN with a U missed measured ones by 0.5 eV on average, and was about as often too wide as too narrow.", "r²SCAN+U can choose the wrong magnetic order, or give one to a crystal that really has none."], "caution": "Some of these results are doubtful; see the notes after them.", "structure": {"cell": {"a": 13.573, "b": 9.146, "c": 9.243, "beta": 133.08}, "sites": [["Co", "4a", 0, 0, 0], ["Co", "4e", 0, 0.2719, 0.25], ["Co", "8f", 0.181, 0.2574, 0.1732], ["P", "8f", 0.2327, 0.0084, 0.4847], ["O", "8f", 0.1239, 0.096, 0.2861], ["O", "8f", 0.153, 0.0709, 0.0257], ["O", "8f", 0.1692, 0.381, 0.346], ["O", "8f", 0.1895, 0.4059, 0.032], ["Cl", "8f", 0.0737, 0.2646, 0.5765]], "relaxed_in": "r²SCAN+U (U = 2.3 eV on Co)", "starting_structure": "a measured one from the Crystallography Open Database"}, "values": {"electron_mass_mₑ": "over 50", "electron_masses_by_direction_mₑ": {"at 13° from a": "over 50", "along b": "over 50", "at 13° from the normal to the ab plane": "over 50"}, "electron_density_of_states_mass_mₑ": 16, "effective_density_of_conduction_states_at_300_K_per_cm3": 1.7e+21, "conduction_bottom_at": "zone-boundary point k = (0.5, 0.5, 0)", "distance_to_the_next_conduction_band_of_its_spin_eV": 0.0, "distance_to_the_conduction_bottom_of_the_other_spin_eV": 0.06, "hole_mass_mₑ": 5.3, "hole_masses_by_direction_mₑ": {"at 7° from a": 3.9, "along b": 4.9, "at 7° from the normal to the ab plane": 10}, "hole_density_of_states_mass_mₑ": 3.2, "effective_density_of_valence_states_at_300_K_per_cm3": 1.4e+20, "valence_top_at": "zone-boundary point k = (0.5, 0.5, 0)", "distance_to_the_next_valence_band_of_its_spin_eV": 0.04, "distance_to_the_valence_top_of_the_other_spin_eV": 0.09}, "ground_state": {"method": "r²SCAN+U", "program": "dft", "energy_above_hull_meV_per_atom": 0, "magnetic_order": "ferrimagnetic", "kind_of_order_is_decided_in_this_method": false}, "notes_on_the_results": {"notes": ["Electrons, whose edge lies at the zone-boundary point k = (0.5, 0.5, 0): 68 mₑ at 13° from a, 110 along b and 190 at 13° from the normal to the ab plane, with a harmonic mean of 100. Their density-of-states mass, that of one band with both spins which would hold as many carriers as all their valleys do, is 16.4 mₑ. At the edge's own wavevector, the next band of its spin lies 0.05 eV higher. Among the states within 0.1 eV of the edge, that vertical distance falls to zero. The other spin's edge lies about 0.06 eV higher.", "The remaining notes are on the crystal's structure and ground state.", "The magnetic order is undecided, since the lowest states are too close to rank with confidence. Its opposed Co moments are equal, as in an antiferromagnet, and it counts as ferrimagnetic only because no symmetry relates their sites."], "on_the_method": {"known_error": "We have no test on magnets or on bands as narrow as its electrons' and holes', whose masses depend strongly on the functional and the U, and whose real carriers often hop as small polarons."}}, "run_times": {"this_property": ["r²SCAN+U single point with band energies, 6 runs (32 atoms, 105 k-points, spin-polarised): from 64 s (bands at 63 k-points) to 2.7 min (bands at 296 k-points) on 16 vCPUs (AMD EPYC), summing to 12 min.", "BoltzTraP2, band interpolation and Boltzmann transport (32 atoms, 22 bands, 319 irreducible k-points): 7 s on 4 vCPUs (Intel Xeon).", "Together these used 3.2 vCPU-hours."]}}